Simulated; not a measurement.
{"formula": "CuAu2F6", "space_group": "C2/c", "property": "phonon spectrum", "method": {"name": "harmonic phonons by finite displacements in r²SCAN", "program": "Our DFT code for the forces and phonopy 4.13 for the interpolation, with our own scripts for the force constants and sums", "known_error": "In our tests of r²SCAN, 11 of 136 crystals with a measured structure had an imaginary mode, and in 7 crystals whose lowest mode was at 20i to 73i cm⁻¹, VASP's lay within 9 cm⁻¹ of it."}, "notes": ["The force constants are from frozen waves at 6 distinct wavevectors, on a superlattice that is at least 11 Å across.", "The LO–TO splitting is from Born charges and ε∞ found by perturbation theory in our DFT code with PBEsol+U, on the crystal as relaxed in PBEsol+U, with a U of 7 eV on Cu, so the longitudinal modes and the highest frequency are less sure than the rest.", "The optical frequencies at Γ are without the shift of the longitudinal modes.", "The zone's boundary is listed only where a wave doubles the cell.", "The dispersion's lines are in the reciprocal axes of the conventional cell, and run from Γ up to the wave that doubles the primitive cell. A point with * is interpolated, which is least sure for the lowest branches, and can make a real mode imaginary. At ζ = 0 the longitudinal modes have their shift for that direction. A mode with * that lies below the lowest calculated one may be the interpolation's own error.", "A negative frequency is an imaginary one.", "Wavevectors q are in the reciprocal axes of the conventional cell. After ≡ comes the shortest equivalent one.", "The values leave out spin–orbit coupling.", "The remaining notes are on the crystal's structure and ground state.", "r²SCAN can choose the wrong magnetic order, or give one to a crystal that really has none."], "caution": "Some of these results are doubtful; see the notes after them.", "values": {"has_imaginary_modes": true, "most_imaginary_frequency_cm-1": -40, "most_imaginary_at": "Γ", "highest_frequency_cm-1": 621, "optical_frequencies_at_gamma_cm-1": [-40, -14, 36, 57, 62, 69, 70, 79, 84, 114, 119, 129, 129, 132, 133, 154, 164, 175, 180, 182, 192, 200, 203, 218, 219, 225, 230, 232, 250, 255, 255, 270, 270, 272, 297, 297, 301, 315, 332, 406, 414, 440, 458, 507, 508, 539, 541, 572, 574, 577, 583], "highest_longitudinal_frequency_at_gamma_cm-1": 621, "frequencies_at_zone_boundary_cm-1": {"q = (0, 0, 1/2)": [-37, -37, 33, 33, 44, 44, 58, 58, 74, 74, 94, 94, 105, 105, 128, 128, 137, 137, 155, 155, 176, 176, 195, 195, 210, 210, 213, 213, 228, 228, 244, 244, 251, 251, 260, 260, 273, 273, 315, 315, 333, 333, 411, 411, 468, 468, 508, 508, 540, 540, 575, 575, 578, 578], "q = (1, 0, 0) ≡ (0, 1, 0)": [-34, 23, 39, 41, 46, 57, 58, 63, 66, 72, 82, 106, 107, 108, 111, 122, 124, 143, 160, 164, 171, 173, 173, 176, 199, 215, 220, 225, 235, 237, 240, 242, 251, 271, 276, 277, 281, 296, 299, 308, 309, 321, 402, 427, 440, 458, 511, 512, 539, 541, 563, 569, 595, 600], "q = (1/2, 1/2, 1/2)": [14, 16, 29, 37, 43, 62, 69, 73, 76, 77, 99, 105, 108, 110, 121, 123, 132, 144, 151, 153, 170, 173, 175, 203, 210, 215, 215, 219, 226, 235, 237, 240, 255, 268, 268, 276, 289, 290, 303, 309, 318, 320, 411, 420, 455, 457, 509, 509, 538, 541, 571, 572, 582, 583], "q = (1/2, 1/2, 0)": [22, 23, 29, 40, 44, 48, 51, 62, 71, 72, 90, 101, 106, 108, 117, 122, 125, 141, 162, 168, 173, 177, 179, 197, 202, 208, 218, 218, 231, 233, 240, 245, 258, 264, 266, 274, 282, 302, 302, 312, 318, 323, 403, 413, 453, 463, 510, 512, 540, 541, 569, 574, 583, 596], "q = (1, 0, 1/2)": [29, 29, 44, 44, 61, 61, 65, 65, 78, 78, 104, 104, 115, 115, 121, 121, 132, 132, 152, 152, 165, 165, 187, 187, 212, 212, 216, 216, 227, 227, 244, 244, 250, 250, 273, 273, 281, 281, 309, 309, 331, 331, 412, 412, 460, 460, 512, 512, 541, 541, 567, 567, 586, 586]}, "dispersion_cm-1": {"(ζ, 0, 0)": {"ζ = 0": [-40, 0, 0, 0, 36, 57, 62, 65, 69, 70, 79, 89, 114, 119, 129, 129, 132, 133, 154, 163, 175, 182, 187, 199, 200, 203, 218, 219, 225, 232, 241, 250, 255, 255, 270, 270, 297, 297, 301, 312, 315, 332, 406, 414, 458, 467, 508, 515, 539, 541, 572, 574, 577, 583], "ζ = 1/2*": [14, 26, 35, 38, 47, 49, 52, 63, 65, 81, 82, 96, 104, 116, 119, 126, 126, 141, 166, 169, 170, 177, 179, 192, 197, 208, 217, 221, 233, 238, 240, 242, 258, 264, 267, 273, 280, 299, 309, 312, 318, 323, 403, 413, 458, 463, 510, 514, 537, 540, 566, 571, 586, 593], "ζ = 1": [-34, 23, 39, 41, 46, 57, 58, 63, 66, 72, 82, 106, 107, 108, 111, 122, 124, 143, 160, 164, 171, 173, 173, 176, 199, 215, 220, 225, 235, 237, 240, 242, 251, 271, 276, 277, 281, 296, 299, 308, 309, 321, 402, 427, 440, 458, 511, 512, 539, 541, 563, 569, 595, 600]}, "(0, ζ, 0)": {"ζ = 0": [-40, -14, 0, 0, 0, 36, 57, 62, 69, 70, 79, 84, 114, 119, 129, 129, 132, 135, 154, 163, 175, 180, 182, 192, 200, 204, 218, 219, 225, 230, 232, 255, 255, 270, 270, 270, 272, 297, 297, 301, 318, 332, 411, 414, 439, 458, 507, 508, 539, 553, 572, 574, 577, 621], "ζ = 1/4*": [-42, 2, 14, 23, 28, 42, 55, 60, 62, 73, 83, 89, 111, 112, 126, 126, 132, 136, 156, 165, 174, 177, 182, 188, 206, 207, 219, 219, 225, 226, 235, 255, 256, 263, 272, 272, 275, 297, 297, 302, 317, 331, 408, 417, 439, 458, 508, 509, 540, 551, 571, 576, 577, 618], "ζ = 1/2*": [-40, 8, 28, 37, 43, 50, 53, 58, 58, 79, 91, 98, 101, 104, 121, 122, 128, 138, 161, 168, 170, 173, 180, 181, 208, 213, 218, 221, 226, 227, 239, 252, 255, 263, 274, 276, 278, 296, 298, 304, 314, 328, 405, 422, 440, 458, 510, 510, 540, 548, 567, 573, 584, 611], "ζ = 1": [-34, 23, 39, 41, 46, 57, 58, 63, 66, 72, 82, 106, 107, 108, 111, 122, 124, 143, 160, 164, 171, 173, 173, 176, 199, 215, 220, 225, 235, 237, 240, 242, 251, 271, 276, 277, 281, 296, 299, 308, 309, 321, 402, 427, 440, 458, 511, 512, 539, 541, 563, 569, 595, 600]}, "(0, 0, ζ)": {"ζ = 0": [-40, -14, 0, 0, 0, 36, 57, 62, 69, 72, 79, 84, 114, 119, 129, 129, 132, 133, 154, 163, 175, 182, 182, 197, 200, 203, 218, 219, 225, 232, 249, 250, 255, 255, 270, 270, 273, 297, 297, 301, 315, 332, 406, 414, 458, 479, 508, 509, 539, 541, 572, 574, 578, 583], "ζ = 1/4*": [-36, -35, 12, 25, 39, 42, 50, 65, 65, 80, 87, 93, 109, 110, 126, 129, 133, 135, 151, 164, 174, 179, 187, 202, 206, 206, 212, 215, 227, 229, 245, 251, 252, 257, 264, 265, 273, 275, 310, 315, 320, 334, 410, 413, 460, 474, 508, 508, 540, 540, 573, 573, 578, 582], "ζ = 1/2": [-37, -37, 33, 33, 44, 44, 58, 58, 74, 74, 94, 94, 105, 105, 128, 128, 137, 137, 155, 155, 176, 176, 195, 195, 210, 210, 213, 213, 228, 228, 244, 244, 251, 251, 260, 260, 273, 273, 315, 315, 333, 333, 411, 411, 468, 468, 508, 508, 540, 540, 575, 575, 578, 578]}}, "density_of_states": {"bin_width_cm-1": 40, "percent_of_modes": [5, 12, 9, 9, 9, 12, 11, 7, 3, 0, 4, 4, 4, 4, 7, 0], "percent_imaginary": 1.6}, "mean_frequency_cm-1": null, "zero_point_energy_meV_per_atom": null, "vibrational_entropy_J_per_K_mol_atoms": null, "isochoric_heat_capacity_J_per_K_mol_atoms": null}, "structure": {"cell": {"a": 9.628, "b": 10.888, "c": 5.513, "beta": 114.1}, "sites": [["Cu", "4e", 0, 0.071, 0.25], ["Au", "8f", 0.1371, 0.3906, 0.2782], ["F", "8f", 0.1144, 0.0705, 0.6222], ["F", "8f", 0.1356, 0.2118, 0.2289], ["F", "8f", 0.1469, 0.4335, 0.8212]], "relaxed_in": "r²SCAN", "starting_structure": "a calculated one from the Alexandria database"}, "ground_state": {"method": "r²SCAN", "program": "our DFT code", "energy_above_hull_meV_per_atom": 76, "magnetic_order": "antiferromagnetic"}, "notes_on_the_results": {"notes": ["There are imaginary modes at 3 of the 6 wavevectors that were calculated. The lowest calculated mode is 40i cm⁻¹ at Γ. It has 42% of its kinetic energy on Au, 36% on F and 22% on Cu. F moves furthest. So the crystal would distort at 0 K, unless zero-point motion prevents it. Heat can make such a structure stable, which harmonic phonons can't show.", "The sums over the modes don't count as values, since they need every mode to be real. With every imaginary mode, which is 1.6% of all, taken as a real one of the same size, the sums over the zone give a mean frequency of 246 cm⁻¹, a zero-point energy of 45.8 meV per atom, and at 298 K an entropy of 29.9 and a heat capacity of 21.5 J/(K·mol of atoms). The lowest gap in the spectrum runs from 339 to 402 cm⁻¹.", "The forces are those of its calculated antiferromagnetic order at 0 K.", "The remaining notes are on the crystal's structure and ground state.", "Without a U, the gap in r²SCAN of a compound with moments on an open d shell can be several times too narrow."]}, "run_times": {"this_property": ["Our DFT code, r²SCAN single point, 125 runs (spin-polarised): from 16 s (18 atoms, 96 k-points) to 3.9 min (36 atoms, 48 k-points) on 16 vCPUs, summing to 2.4 h.", "Our DFT code, PBEsol+U single point, 4 runs (18 atoms, spin-polarised): from 17 s (24 k-points, light settings) to 41 s (36 k-points) on 4 vCPUs (Intel Xeon), summing to 1.7 min.", "Our DFT code, PBEsol+U single point (18 atoms, 168 k-points, spin-polarised): 43 s on 16 vCPUs (Intel Xeon).", "Our DFT code, PBEsol+U search for the lowest filling of the orbitals, 2 runs (18 atoms, 12 k-points, spin-polarised, light settings): 22 to 56 s each on 4 vCPUs (Intel Xeon).", "Our DFT code, PBEsol+U relaxation (18 atoms, 36 k-points, spin-polarised, 7 steps): 32 s on 16 vCPUs (Intel Xeon).", "Our DFT code, PBEsol+U single point with band energies, 2 runs (18 atoms, 168 k-points, spin-polarised): 25 s (bands at 65 k-points) and 43 s (bands at 35 k-points) on 16 vCPUs.", "Our DFT code, PBEsol+U DFPT permittivity and Born charges with their ground state (18 atoms, 90 k-points, further k-points of its own for the field's response, spin-polarised): 64 s on 16 vCPUs (AMD EPYC).", "phonopy, phonon spectrum and thermal properties from given force constants (18 atoms): 8 s on 4 vCPUs (AMD EPYC).", "phonopy, phonon density of states from given force constants (18 atoms): 4 s on 4 vCPUs (AMD EPYC).", "phonopy, phonon dispersion from given force constants (18 atoms): 3 s on 4 vCPUs (AMD EPYC).", "Together these used 39 vCPU-hours."]}}